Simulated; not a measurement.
{"formula": "C5H10ErNO8", "space_group": "P2_1", "property": "Raman spectrum", "method": {"name": "harmonic modes at Γ, from force constants by displacements in r²SCAN+rVV10, and Born charges and Raman tensors by perturbation theory in r²SCAN, with Placzek's formula for a powder's areas at 532 nm and 300 K, off resonance", "program": "Our DFT code, with our own scripts for the modes, their symmetries and their areas", "known_error": "In our tests on 40 insulators, half of 110 measured Raman lines were met within 1.4%, and nine in ten within 7%; the line of largest area was the one that is measured strongest in 8 of 10 crystals (whose spectra we took from memory), and no efficiency was set against a measured one."}, "notes": ["Strongest means of largest area. Widths aren't calculated, and a narrow line may stand taller.", "Only a few kinds of bond are examined in naming a mode's motion, so it may also stretch others.", "Our tests of these vibrations against measurement had no crystal with a partly filled 4f shell in the core.", "Stability away from Γ wasn't calculated.", "The remaining notes are on the crystal's structure and ground state.", "Er is calculated as trivalent, with its 4f electrons held in the core, so their moment and levels are left out. Its PAW file is pslibrary's, regenerated with an added f projector that was set by agreement with VASP.", "The gap in r²SCAN+rVV10 is usually too narrow, but the 4f levels that are left out, above all Pr's and Tb's, can really lie inside a wide gap, and make the real one narrower still."], "caution": "Some of these results are doubtful; see the notes after them.", "values": {"lines_allowed_by_symmetry": 147, "strongest_line_cm-1": 3057, "strongest_line_percent_of_area": 6, "strongest_line_efficiency_1e-9_per_cm_per_sr": 30, "total_efficiency_1e-9_per_cm_per_sr": 500, "lines": [{"frequency_cm-1": 56, "symmetry": "A", "area_percent_of_strongest": 3, "kinetic_energy_and_motion": "Er 48%, O 36%"}, {"frequency_cm-1": 75, "symmetry": "B", "area_percent_of_strongest": 12, "kinetic_energy_and_motion": "O 40%, Er 37%"}, {"frequency_cm-1": 83, "symmetry": "A", "area_percent_of_strongest": 2, "kinetic_energy_and_motion": "C 29%, O 23%, N 19%"}, {"frequency_cm-1": 87, "symmetry": "B", "area_percent_of_strongest": 43, "kinetic_energy_and_motion": "C 28%, N 25%, O 21%"}, {"frequency_cm-1": 95, "symmetry": "A", "area_percent_of_strongest": 12, "kinetic_energy_and_motion": "C 28%, O 28%, N 17%"}, {"frequency_cm-1": 105, "symmetry": "A", "area_percent_of_strongest": 74, "kinetic_energy_and_motion": "C 44%, H 21%, O 20%"}, {"frequency_cm-1": 107, "symmetry": "B", "area_percent_of_strongest": 6, "kinetic_energy_and_motion": "O 63%, C 22%"}, {"frequency_cm-1": 114, "symmetry": "B", "area_percent_of_strongest": 39, "kinetic_energy_and_motion": "C 33%, O 33%, H 26%; turns HCO₂ groups"}, {"frequency_cm-1": 116, "symmetry": "A", "area_percent_of_strongest": 12, "kinetic_energy_and_motion": "O 49%, C 20%, Er 19%"}, {"frequency_cm-1": 120, "symmetry": "B", "area_percent_of_strongest": 4, "kinetic_energy_and_motion": "O 50%, C 21%"}, {"frequency_cm-1": 121, "symmetry": "A", "area_percent_of_strongest": 7, "kinetic_energy_and_motion": "O 59%, C 22%; shifts HCO₂ groups"}, {"frequency_cm-1": 125, "symmetry": "A", "area_percent_of_strongest": 16, "kinetic_energy_and_motion": "O 46%, C 31%"}, {"frequency_cm-1": 126, "symmetry": "B", "area_percent_of_strongest": "<1", "kinetic_energy_and_motion": "O 38%, C 20%, Er 19%"}, {"frequency_cm-1": 131, "symmetry": "B", "area_percent_of_strongest": 12, "kinetic_energy_and_motion": "O 41%, C 36%"}, {"frequency_cm-1": 134, "symmetry": "A", "area_percent_of_strongest": 5, "kinetic_energy_and_motion": "O 50%, C 27%"}, {"frequency_cm-1": 146, "symmetry": "A", "area_percent_of_strongest": 14, "kinetic_energy_and_motion": "O 66%, C 19%; shifts HCO₂ groups"}, {"frequency_cm-1": 151, "symmetry": "B", "area_percent_of_strongest": 1, "kinetic_energy_and_motion": "O 51%, Er 22%"}, {"frequency_cm-1": 160, "symmetry": "B", "area_percent_of_strongest": 52, "kinetic_energy_and_motion": "O 73%; turns HCO₂ groups"}, {"frequency_cm-1": 160, "symmetry": "A", "area_percent_of_strongest": 26, "kinetic_energy_and_motion": "O 32%, C 28%, Er 23%"}, {"frequency_cm-1": 165, "symmetry": "B", "area_percent_of_strongest": 9, "kinetic_energy_and_motion": "C 38%, Er 22%, O 19%"}, {"frequency_cm-1": 167, "symmetry": "A", "area_percent_of_strongest": 23, "kinetic_energy_and_motion": "C 39%, O 30%, H 19%"}, {"frequency_cm-1": 171, "symmetry": "A", "area_percent_of_strongest": 16, "kinetic_energy_and_motion": "O 69%, C 17%"}, {"frequency_cm-1": 171, "symmetry": "B", "area_percent_of_strongest": 15, "kinetic_energy_and_motion": "O 39%, C 37%, H 19%"}, {"frequency_cm-1": 177, "symmetry": "A", "area_percent_of_strongest": 24, "kinetic_energy_and_motion": "O 48%, C 20%, Er 17%"}, {"frequency_cm-1": 185, "symmetry": "B", "area_percent_of_strongest": 4, "kinetic_energy_and_motion": "O 60%, C 25%; shifts HCO₂ groups"}, {"frequency_cm-1": 187, "symmetry": "B", "area_percent_of_strongest": 4, "kinetic_energy_and_motion": "O 45%, C 25%"}, {"frequency_cm-1": 188, "symmetry": "A", "area_percent_of_strongest": 5, "kinetic_energy_and_motion": "O 38%, C 29%, H 19%"}, {"frequency_cm-1": 191, "symmetry": "A", "area_percent_of_strongest": 12, "kinetic_energy_and_motion": "O 56%, H 16%; turns HCO₂ groups"}, {"frequency_cm-1": 193, "symmetry": "A", "area_percent_of_strongest": 11, "kinetic_energy_and_motion": "O 54%, C 26%; shifts HCO₂ groups"}, {"frequency_cm-1": 198, "symmetry": "B", "area_percent_of_strongest": 5, "kinetic_energy_and_motion": "O 58%, C 22%; turns HCO₂ groups"}, {"frequency_cm-1": 201, "symmetry": "B", "area_percent_of_strongest": 11, "kinetic_energy_and_motion": "O 47%, C 22%"}, {"frequency_cm-1": 204, "symmetry": "A", "area_percent_of_strongest": 33, "kinetic_energy_and_motion": "O 45%, C 24%, H 18%"}, {"frequency_cm-1": 204, "symmetry": "B", "area_percent_of_strongest": 26, "kinetic_energy_and_motion": "O 52%, C 25%; turns HCO₂ groups"}, {"frequency_cm-1": 209, "symmetry": "A", "area_percent_of_strongest": 12, "kinetic_energy_and_motion": "O 74%; shifts HCO₂ groups"}, {"frequency_cm-1": 217, "symmetry": "A", "area_percent_of_strongest": 17, "kinetic_energy_and_motion": "O 78%; turns HCO₂ groups"}, {"frequency_cm-1": 218, "symmetry": "B", "area_percent_of_strongest": 13, "kinetic_energy_and_motion": "O 67%, C 19%"}, {"frequency_cm-1": 223, "symmetry": "B", "area_percent_of_strongest": 8, "kinetic_energy_and_motion": "O 79%"}, {"frequency_cm-1": 224, "symmetry": "A", "area_percent_of_strongest": 6, "kinetic_energy_and_motion": "O 46%, C 21%"}, {"frequency_cm-1": 231, "symmetry": "B", "area_percent_of_strongest": 3, "kinetic_energy_and_motion": "O 33%, N 29%, H 23%"}, {"frequency_cm-1": 234, "symmetry": "A", "area_percent_of_strongest": 4, "kinetic_energy_and_motion": "O 54%, C 20%, H 16%; turns HCO₂ groups"}, {"frequency_cm-1": 240, "symmetry": "A", "area_percent_of_strongest": 6, "kinetic_energy_and_motion": "O 60%, C 16%"}, {"frequency_cm-1": 243, "symmetry": "B", "area_percent_of_strongest": 15, "kinetic_energy_and_motion": "O 63%, H 17%, C 16%; turns HCO₂ groups"}, {"frequency_cm-1": 245, "symmetry": "B", "area_percent_of_strongest": 9, "kinetic_energy_and_motion": "O 73%, C 18%"}, {"frequency_cm-1": 248, "symmetry": "A", "area_percent_of_strongest": 2, "kinetic_energy_and_motion": "O 64%, C 21%; shifts HCO₂ groups"}, {"frequency_cm-1": 249, "symmetry": "B", "area_percent_of_strongest": 13, "kinetic_energy_and_motion": "O 58%, C 19%, H 17%"}, {"frequency_cm-1": 251, "symmetry": "A", "area_percent_of_strongest": 2, "kinetic_energy_and_motion": "O 63%, C 17%; turns HCO₂ groups"}, {"frequency_cm-1": 255, "symmetry": "B", "area_percent_of_strongest": 1, "kinetic_energy_and_motion": "O 63%, C 18%; shifts HCO₂ groups"}, {"frequency_cm-1": 258, "symmetry": "A", "area_percent_of_strongest": 2, "kinetic_energy_and_motion": "O 57%; turns HCO₂ groups"}, {"frequency_cm-1": 262, "symmetry": "B", "area_percent_of_strongest": 2, "kinetic_energy_and_motion": "O 65%, C 16%; stretches Er–O"}, {"frequency_cm-1": 267, "symmetry": "B", "area_percent_of_strongest": 16, "kinetic_energy_and_motion": "O 61%, H 19%, C 15%"}, {"frequency_cm-1": 267, "symmetry": "A", "area_percent_of_strongest": 8, "kinetic_energy_and_motion": "O 58%, H 22%"}, {"frequency_cm-1": 273, "symmetry": "B", "area_percent_of_strongest": 2, "kinetic_energy_and_motion": "H 52%, O 37%"}, {"frequency_cm-1": 276, "symmetry": "B", "area_percent_of_strongest": 6, "kinetic_energy_and_motion": "O 43%, H 36%"}, {"frequency_cm-1": 276, "symmetry": "A", "area_percent_of_strongest": 13, "kinetic_energy_and_motion": "O 61%, C 24%; turns HCO₂ groups"}, {"frequency_cm-1": 284, "symmetry": "A", "area_percent_of_strongest": 17, "kinetic_energy_and_motion": "O 80%; turns HCO₂ groups"}, {"frequency_cm-1": 285, "symmetry": "A", "area_percent_of_strongest": 5, "kinetic_energy_and_motion": "H 50%, O 44%"}, {"frequency_cm-1": 293, "symmetry": "A", "area_percent_of_strongest": 4, "kinetic_energy_and_motion": "O 58%, H 34%"}, {"frequency_cm-1": 295, "symmetry": "B", "area_percent_of_strongest": 2, "kinetic_energy_and_motion": "O 80%; stretches Er–O"}, {"frequency_cm-1": 296, "symmetry": "B", "area_percent_of_strongest": 1, "kinetic_energy_and_motion": "O 53%, C 26%"}, {"frequency_cm-1": 303, "symmetry": "A", "area_percent_of_strongest": 3, "kinetic_energy_and_motion": "O 56%, C 21%"}, {"frequency_cm-1": 308, "symmetry": "B", "area_percent_of_strongest": 11, "kinetic_energy_and_motion": "O 58%, C 23%, H 16%; turns HCO₂ groups"}, {"frequency_cm-1": 314, "symmetry": "A", "area_percent_of_strongest": 2, "kinetic_energy_and_motion": "O 74%; turns HCO₂ groups"}, {"frequency_cm-1": 336, "symmetry": "B", "area_percent_of_strongest": "<1", "kinetic_energy_and_motion": "O 80%; turns HCO₂ groups"}, {"frequency_cm-1": 540, "symmetry": "A", "area_percent_of_strongest": "<1", "kinetic_energy_and_motion": "H 95%; bends CH₃NH₃ groups"}, {"frequency_cm-1": 541, "symmetry": "B", "area_percent_of_strongest": "<1", "kinetic_energy_and_motion": "H 95%; bends CH₃NH₃ groups"}, {"frequency_cm-1": 765, "symmetry": "A", "area_percent_of_strongest": 4, "kinetic_energy_and_motion": "O 72%, C 26%; bends HCO₂ groups"}, {"frequency_cm-1": 770, "symmetry": "B", "area_percent_of_strongest": "<1", "kinetic_energy_and_motion": "O 73%, C 25%; bends HCO₂ groups"}, {"frequency_cm-1": 793, "symmetry": "A", "area_percent_of_strongest": 2, "kinetic_energy_and_motion": "O 74%, C 23%; bends HCO₂ groups"}, {"frequency_cm-1": 796, "symmetry": "B", "area_percent_of_strongest": 5, "kinetic_energy_and_motion": "O 74%, C 23%; bends HCO₂ groups"}, {"frequency_cm-1": 800, "symmetry": "A", "area_percent_of_strongest": 4, "kinetic_energy_and_motion": "O 73%, C 24%; bends HCO₂ groups"}, {"frequency_cm-1": 805, "symmetry": "B", "area_percent_of_strongest": 1, "kinetic_energy_and_motion": "O 74%, C 24%; bends HCO₂ groups"}, {"frequency_cm-1": 806, "symmetry": "A", "area_percent_of_strongest": 3, "kinetic_energy_and_motion": "O 73%, C 24%; bends HCO₂ groups"}, {"frequency_cm-1": 806, "symmetry": "B", "area_percent_of_strongest": 1, "kinetic_energy_and_motion": "O 73%, C 24%; bends HCO₂ groups"}, {"frequency_cm-1": 993, "symmetry": "A", "area_percent_of_strongest": "<1", "kinetic_energy_and_motion": "H 94%; bends CH₃NH₃ groups"}, {"frequency_cm-1": 996, "symmetry": "B", "area_percent_of_strongest": "<1", "kinetic_energy_and_motion": "H 91%; bends CH₃NH₃ groups"}, {"frequency_cm-1": 1008, "symmetry": "B", "area_percent_of_strongest": 1, "kinetic_energy_and_motion": "H 87%; bends CH₃NH₃ groups"}, {"frequency_cm-1": 1012, "symmetry": "A", "area_percent_of_strongest": 8, "kinetic_energy_and_motion": "H 56%, C 24%, N 19%; bends CH₃NH₃ groups"}, {"frequency_cm-1": 1018, "symmetry": "B", "area_percent_of_strongest": 2, "kinetic_energy_and_motion": "C 42%, N 37%, H 21%; stretches C–N"}, {"frequency_cm-1": 1018, "symmetry": "A", "area_percent_of_strongest": 6, "kinetic_energy_and_motion": "H 50%, C 27%, N 23%"}, {"frequency_cm-1": 1047, "symmetry": "A", "area_percent_of_strongest": 3, "kinetic_energy_and_motion": "H 55%, C 39%; bends HCO₂ groups"}, {"frequency_cm-1": 1050, "symmetry": "B", "area_percent_of_strongest": "<1", "kinetic_energy_and_motion": "H 55%, C 39%; bends HCO₂ groups"}, {"frequency_cm-1": 1062, "symmetry": "A", "area_percent_of_strongest": 2, "kinetic_energy_and_motion": "H 56%, C 38%; bends HCO₂ groups"}, {"frequency_cm-1": 1064, "symmetry": "B", "area_percent_of_strongest": "<1", "kinetic_energy_and_motion": "H 56%, C 38%; bends HCO₂ groups"}, {"frequency_cm-1": 1084, "symmetry": "A", "area_percent_of_strongest": 1, "kinetic_energy_and_motion": "H 58%, C 37%; bends HCO₂ groups"}, {"frequency_cm-1": 1085, "symmetry": "B", "area_percent_of_strongest": 2, "kinetic_energy_and_motion": "H 58%, C 37%; bends HCO₂ groups"}, {"frequency_cm-1": 1095, "symmetry": "A", "area_percent_of_strongest": "<1", "kinetic_energy_and_motion": "H 58%, C 36%; bends HCO₂ groups"}, {"frequency_cm-1": 1096, "symmetry": "B", "area_percent_of_strongest": 2, "kinetic_energy_and_motion": "H 59%, C 36%; bends HCO₂ groups"}, {"frequency_cm-1": 1306, "symmetry": "A", "area_percent_of_strongest": "<1", "kinetic_energy_and_motion": "H 71%, C 15%; bends CH₃NH₃ groups"}, {"frequency_cm-1": 1307, "symmetry": "B", "area_percent_of_strongest": "<1", "kinetic_energy_and_motion": "H 71%, C 16%; bends CH₃NH₃ groups"}, {"frequency_cm-1": 1309, "symmetry": "A", "area_percent_of_strongest": "<1", "kinetic_energy_and_motion": "H 72%, C 16%; bends CH₃NH₃ groups"}, {"frequency_cm-1": 1311, "symmetry": "B", "area_percent_of_strongest": "<1", "kinetic_energy_and_motion": "H 72%; bends CH₃NH₃ groups"}, {"frequency_cm-1": 1368, "symmetry": "A", "area_percent_of_strongest": 22, "kinetic_energy_and_motion": "O 49%, C 36%; stretches C–O"}, {"frequency_cm-1": 1376, "symmetry": "B", "area_percent_of_strongest": 11, "kinetic_energy_and_motion": "H 77%, O 17%; bends HCO₂ groups"}, {"frequency_cm-1": 1378, "symmetry": "A", "area_percent_of_strongest": 4, "kinetic_energy_and_motion": "H 65%, O 24%; bends HCO₂ groups"}, {"frequency_cm-1": 1379, "symmetry": "B", "area_percent_of_strongest": 8, "kinetic_energy_and_motion": "O 46%, C 32%, H 23%; stretches C–O symmetrically"}, {"frequency_cm-1": 1381, "symmetry": "A", "area_percent_of_strongest": 30, "kinetic_energy_and_motion": "O 43%, H 30%, C 27%; stretches C–O symmetrically"}, {"frequency_cm-1": 1384, "symmetry": "B", "area_percent_of_strongest": 3, "kinetic_energy_and_motion": "O 52%, C 36%; stretches C–O symmetrically"}, {"frequency_cm-1": 1386, "symmetry": "B", "area_percent_of_strongest": 5, "kinetic_energy_and_motion": "H 83%; bends HCO₂ groups"}, {"frequency_cm-1": 1386, "symmetry": "A", "area_percent_of_strongest": 9, "kinetic_energy_and_motion": "H 80%, O 16%; bends HCO₂ groups"}, {"frequency_cm-1": 1391, "symmetry": "A", "area_percent_of_strongest": 36, "kinetic_energy_and_motion": "O 54%, C 39%; stretches C–O symmetrically"}, {"frequency_cm-1": 1394, "symmetry": "B", "area_percent_of_strongest": 27, "kinetic_energy_and_motion": "O 52%, C 38%; stretches C–O symmetrically"}, {"frequency_cm-1": 1398, "symmetry": "A", "area_percent_of_strongest": 40, "kinetic_energy_and_motion": "O 50%, C 34%, H 16%; stretches C–O symmetrically"}, {"frequency_cm-1": 1400, "symmetry": "B", "area_percent_of_strongest": 9, "kinetic_energy_and_motion": "O 48%, C 33%, H 19%; stretches C–O symmetrically"}, {"frequency_cm-1": 1402, "symmetry": "B", "area_percent_of_strongest": 12, "kinetic_energy_and_motion": "H 68%, O 22%; bends HCO₂ groups"}, {"frequency_cm-1": 1405, "symmetry": "A", "area_percent_of_strongest": 8, "kinetic_energy_and_motion": "H 84%; bends HCO₂ groups"}, {"frequency_cm-1": 1406, "symmetry": "A", "area_percent_of_strongest": 8, "kinetic_energy_and_motion": "H 64%, O 23%; bends HCO₂ groups"}, {"frequency_cm-1": 1411, "symmetry": "B", "area_percent_of_strongest": 3, "kinetic_energy_and_motion": "H 72%, O 19%; bends HCO₂ groups"}, {"frequency_cm-1": 1450, "symmetry": "B", "area_percent_of_strongest": "<1", "kinetic_energy_and_motion": "H 87%; bends CH₃NH₃ groups"}, {"frequency_cm-1": 1460, "symmetry": "A", "area_percent_of_strongest": 2, "kinetic_energy_and_motion": "H 86%; bends CH₃NH₃ groups"}, {"frequency_cm-1": 1481, "symmetry": "A", "area_percent_of_strongest": 8, "kinetic_energy_and_motion": "H 96%; bends CH₃NH₃ groups"}, {"frequency_cm-1": 1487, "symmetry": "B", "area_percent_of_strongest": 1, "kinetic_energy_and_motion": "H 96%; bends CH₃NH₃ groups"}, {"frequency_cm-1": 1489, "symmetry": "A", "area_percent_of_strongest": 1, "kinetic_energy_and_motion": "H 96%; bends CH₃NH₃ groups"}, {"frequency_cm-1": 1491, "symmetry": "B", "area_percent_of_strongest": 7, "kinetic_energy_and_motion": "H 96%; bends CH₃NH₃ groups"}, {"frequency_cm-1": 1540, "symmetry": "A", "area_percent_of_strongest": 4, "kinetic_energy_and_motion": "H 81%; bends CH₃NH₃ groups"}, {"frequency_cm-1": 1544, "symmetry": "B", "area_percent_of_strongest": "<1", "kinetic_energy_and_motion": "H 85%; bends CH₃NH₃ groups"}, {"frequency_cm-1": 1581, "symmetry": "A", "area_percent_of_strongest": 5, "kinetic_energy_and_motion": "C 67%, O 24%; stretches C–O antisymmetrically"}, {"frequency_cm-1": 1584, "symmetry": "B", "area_percent_of_strongest": 1, "kinetic_energy_and_motion": "C 64%, O 20%, H 15%; stretches C–O antisymmetrically"}, {"frequency_cm-1": 1589, "symmetry": "A", "area_percent_of_strongest": "<1", "kinetic_energy_and_motion": "C 64%, O 22%; stretches C–O antisymmetrically"}, {"frequency_cm-1": 1595, "symmetry": "A", "area_percent_of_strongest": 2, "kinetic_energy_and_motion": "C 57%, H 22%, O 21%; stretches C–O antisymmetrically"}, {"frequency_cm-1": 1601, "symmetry": "B", "area_percent_of_strongest": 1, "kinetic_energy_and_motion": "C 62%, O 21%, H 16%; stretches C–O antisymmetrically"}, {"frequency_cm-1": 1611, "symmetry": "B", "area_percent_of_strongest": "<1", "kinetic_energy_and_motion": "C 69%, O 26%; stretches C–O antisymmetrically"}, {"frequency_cm-1": 1625, "symmetry": "A", "area_percent_of_strongest": 2, "kinetic_energy_and_motion": "C 58%, O 21%, H 20%; stretches C–O antisymmetrically"}, {"frequency_cm-1": 1634, "symmetry": "B", "area_percent_of_strongest": "<1", "kinetic_energy_and_motion": "H 64%, C 24%; bends CH₃NH₃ groups"}, {"frequency_cm-1": 1668, "symmetry": "A", "area_percent_of_strongest": "<1", "kinetic_energy_and_motion": "H 75%, C 17%; bends CH₃NH₃ groups"}, {"frequency_cm-1": 1697, "symmetry": "B", "area_percent_of_strongest": 1, "kinetic_energy_and_motion": "H 62%, C 26%; bends CH₃NH₃ groups"}, {"frequency_cm-1": 1707, "symmetry": "A", "area_percent_of_strongest": 3, "kinetic_energy_and_motion": "H 94%; bends CH₃NH₃ groups"}, {"frequency_cm-1": 1714, "symmetry": "B", "area_percent_of_strongest": "<1", "kinetic_energy_and_motion": "H 63%, C 25%; bends CH₃NH₃ groups"}, {"frequency_cm-1": 2996, "symmetry": "A", "area_percent_of_strongest": 44, "kinetic_energy_and_motion": "H 92%; stretches C–H"}, {"frequency_cm-1": 2998, "symmetry": "B", "area_percent_of_strongest": 3, "kinetic_energy_and_motion": "H 92%; stretches C–H"}, {"frequency_cm-1": 3008, "symmetry": "B", "area_percent_of_strongest": 22, "kinetic_energy_and_motion": "H 93%; stretches N–H"}, {"frequency_cm-1": 3015, "symmetry": "A", "area_percent_of_strongest": 44, "kinetic_energy_and_motion": "H 93%; stretches N–H"}, {"frequency_cm-1": 3026, "symmetry": "A", "area_percent_of_strongest": 31, "kinetic_energy_and_motion": "H 92%; stretches C–H"}, {"frequency_cm-1": 3027, "symmetry": "B", "area_percent_of_strongest": 7, "kinetic_energy_and_motion": "H 92%; stretches C–H"}, {"frequency_cm-1": 3037, "symmetry": "A", "area_percent_of_strongest": 47, "kinetic_energy_and_motion": "H 93%; stretches C–H"}, {"frequency_cm-1": 3039, "symmetry": "B", "area_percent_of_strongest": 11, "kinetic_energy_and_motion": "H 93%; stretches C–H"}, {"frequency_cm-1": 3057, "symmetry": "A", "area_percent_of_strongest": 100, "kinetic_energy_and_motion": "H 93%; stretches C–H"}, {"frequency_cm-1": 3060, "symmetry": "B", "area_percent_of_strongest": 9, "kinetic_energy_and_motion": "H 93%; stretches C–H"}, {"frequency_cm-1": 3065, "symmetry": "A", "area_percent_of_strongest": 79, "kinetic_energy_and_motion": "H 96%; stretches C–H symmetrically"}, {"frequency_cm-1": 3067, "symmetry": "B", "area_percent_of_strongest": 15, "kinetic_energy_and_motion": "H 97%; stretches C–H symmetrically"}, {"frequency_cm-1": 3095, "symmetry": "A", "area_percent_of_strongest": 42, "kinetic_energy_and_motion": "H 94%; stretches N–H"}, {"frequency_cm-1": 3098, "symmetry": "B", "area_percent_of_strongest": 15, "kinetic_energy_and_motion": "H 93%; stretches N–H"}, {"frequency_cm-1": 3166, "symmetry": "B", "area_percent_of_strongest": 10, "kinetic_energy_and_motion": "H 90%; stretches C–H antisymmetrically"}, {"frequency_cm-1": 3166, "symmetry": "A", "area_percent_of_strongest": 14, "kinetic_energy_and_motion": "H 90%; stretches C–H antisymmetrically"}, {"frequency_cm-1": 3172, "symmetry": "A", "area_percent_of_strongest": 9, "kinetic_energy_and_motion": "H 90%; stretches C–H antisymmetrically"}, {"frequency_cm-1": 3172, "symmetry": "B", "area_percent_of_strongest": 8, "kinetic_energy_and_motion": "H 90%; stretches C–H antisymmetrically"}, {"frequency_cm-1": 3257, "symmetry": "A", "area_percent_of_strongest": 39, "kinetic_energy_and_motion": "H 93%; stretches N–H"}, {"frequency_cm-1": 3258, "symmetry": "B", "area_percent_of_strongest": 25, "kinetic_energy_and_motion": "H 93%; stretches N–H"}], "optical_modes_by_where_symmetry_allows_them": {"Raman and infrared": "74A + 73B"}, "mean_electronic_permittivity": 2.62}, "structure": {"cell": {"a": 6.555, "b": 7.526, "c": 9.041, "beta": 100.54}, "sites": [["N", "2a", 0.158, -0.0062, 0.1934], ["H", "2a", 0.0654, 0.3958, 0.9852], ["H", "2a", 0.0907, 0.625, 0.9425], ["H", "2a", 0.0625, 0.7916, 0.433], ["H", "2a", 0.1638, 0.4581, 0.8221], ["H", "2a", 0.1582, 0.0558, 0.2967], ["H", "2a", 0.1718, 0.4011, 0.2697], ["H", "2a", 0.2112, 0.8646, 0.2153], ["H", "2a", 0.2574, 0.0578, 0.1348], ["H", "2a", 0.4186, 0.5914, 0.6051], ["H", "2a", 0.3963, 0.8201, 0.0324], ["Er", "2a", 0.3392, 0.0402, 0.7062], ["C", "2a", 0.0279, 0.7343, 0.5371], ["C", "2a", 0.056, 0.4932, 0.8955], ["C", "2a", 0.1511, 0.5437, 0.2457], ["C", "2a", 0.433, 0.4478, 0.5848], ["C", "2a", 0.4957, 0.2526, 0.0285], ["O", "2a", 0.0282, 0.1079, 0.7759], ["O", "2a", 0.112, 0.1164, 0.4756], ["O", "2a", 0.1279, 0.7892, 0.6597], ["O", "2a", 0.311, 0.6347, 0.2407], ["O", "2a", 0.3609, 0.3438, 0.6711], ["O", "2a", 0.3887, 0.1279, 0.9618], ["O", "2a", 0.4777, 0.9006, 0.5209], ["O", "2a", 0.4854, 0.3047, 0.1587]], "relaxed_in": "r²SCAN+rVV10", "starting_structure": "a measured one from the Crystallography Open Database"}, "ground_state": {"method": "r²SCAN+rVV10", "program": "our DFT code", "energy_above_hull_meV_per_atom": 120, "magnetic_order_without_4f_moments": "none"}, "notes_on_the_results": {"notes": ["The line at 3065 cm⁻¹ is 79% as strong as the strongest, so the calculation's error could make them change places.", "In the vibration at 3057 cm⁻¹, with the largest move of an atom taken as 0.1 Å, the first-order changes of length include 0.00 to +0.11 Å for C–H (1.09 to 1.10 Å long).", "For the three strongest lines, the sites with at least 15% of the kinetic energy are: H3 (83%) in the A line at 3057 cm⁻¹; H4 (27%), H1 (26%) and H2 (26%) in the A line at 3065 cm⁻¹; C5 (26%) in the A line at 105 cm⁻¹. An element's sites are numbered in the structure's order.", "Polar modes are given at their transverse frequencies, with only the Raman area that is scattered within about 15 cm⁻¹ of those. Their longitudinal and oblique waves scatter at other frequencies, up to 3267 cm⁻¹, and are left out of the lines, the total and the shares."]}, "run_times": {"this_property": ["Our DFT code, r²SCAN+rVV10 finite-difference Γ-point phonons with their ground state (50 atoms, 24 k-points): 2.7 h on 16 vCPUs (Intel Xeon).", "Our DFT code, r²SCAN DFPT permittivity and Born charges with their ground state (50 atoms, 24 k-points): 3.5 min on 16 vCPUs (Intel Xeon).", "Our DFT code, r²SCAN DFPT Raman tensors and χ⁽²⁾ with their ground state (50 atoms, 12 k-points, 4×4×4 k-mesh for the field's response in a reduced basis): 42 min on 16 vCPUs (Intel Xeon).", "Together these used 55 vCPU-hours."]}}